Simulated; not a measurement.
{"defect": "interstitial H", "place": "3.1 Å into the In₀.₅Ga₀.₅As from interface 1, the (001) interface of In₀.₅Ga₀.₅As under InP", "stack": "In₀.₅Ga₀.₅As on InP(001)", "series": ["interstitial H in a stack of In₀.₅Ga₀.₅As on InP(001), by its depth at interface 1, the (001) interface of In₀.₅Ga₀.₅As under InP"], "model": "The clean cell has 192 atoms and is 11.8 × 11.8 Å in the plane. It repeats 19 Å of In₀.₅Ga₀.₅As and 16 Å of InP, with no vacuum. The cell is a coherent (001) superlattice of 19 Å of In₀.₅Ga₀.₅As and 16 Å of InP, with InP's r²SCAN lattice constant in the plane (a = 5.907 Å). The In₀.₅Ga₀.₅As is stretched by 0.3%. An alloy is ordered, so that each site's four neighbours have their sublattice's mean composition, and its band edges differ somewhat from a random one's. Both interfaces have In–As bonds. It was built from the ideal lattices, and r²SCAN relaxed its atoms and its period.", "method": "Plane-wave PAW DFT in our DFT code, with waves that fade out about a cutoff of 510 eV and end at 561, the one k-point (¼, ¼, ¼) and 0.01 eV of Gaussian smearing. The meta-GGA r²SCAN and the screened hybrid HSE06 each relaxed all the atoms, at a fixed lattice. The learned potential PET-MAD, which knows no charge, relaxed 76 starts near this site and proposed 32 forms. Rough neutral single points, and then the relaxed states' orbitals, suggested which charges could be stable with the Fermi level between about -0.3 and 1.1 eV on HSE06's scale below. No charge past ±4 was tried, nor past ±2 in a cell that differs from the clean one only by an O atom or an added H. r²SCAN relaxed the likeliest forms, and some that were built by rule, with the charge +1, 0 or −1. In each charge that it held, it also relaxed any new form among the lowest two that another learned potential found from those forms and 32 or more distortions. That search had two rounds, whose starts and forms are counted together, repeats included. The second had more and other distortions, and handed up to twice as many forms to r²SCAN. HSE06 relaxed the lowest of them and further starts, with the charge +1, 0 or −1. Each charge's lowest state was then solved again, in every functional, with a free spin and a search for lower electronic states. A charge counts only if it stays at the defect. Its periodic images are removed by this study's own solution of Komsa and Pasquarello's model, with a Gaussian charge and a fitted dipole between layers of calculated permittivity, lined up at the far atoms. As a check, HSE06 relaxed each state again in a cell of twice the area, without that search. A layer's band edges are calculated apart, in the same functional on a k-mesh, and lined up by the potential at its inner atoms. They are the bulk material's, and lack a thin layer's confinement, though a monolayer's are those of the lone sheet. A crystal's have r²SCAN's shift from spin–orbit coupling, which nothing else has, and a glass's lie in the tails of its bands. No energy has vibrations or temperature.", "known_errors": "Against 10 measured levels of dangling bonds at Si and SiC under SiO₂, HSE06 was 0.58 eV off on average (28% of the gap). That failed our check, as it did no better between like cases than predicting no change. On Si its +1/0 levels were on average 0.31 eV too low (28%), and its 0/−1 levels 0.13 eV too high (12%). On SiC those of a C adatom over a second-layer C, which may not be the measured centre, were 2.01 eV too high (62%). Against 46 measured levels of main-group defects in bulk crystals, placed in the middle of such stacks' channels, HSE06 gave a value for 43, and was 0.13 eV off on average (7% of the gap). That missed our marks, but beat predicting no change between like cases. Against 24 measured levels of transition metals placed likewise, HSE06 was 0.18 eV off on average (13% of the gap). That passed our check. Against 7 measured valence offsets of heterojunctions, HSE06 was 0.12 eV off on average (23% of their size). That missed our marks, but beat predicting no change between like cases. HSE06's isotropic hyperfine couplings were a median of 22% from 9 measured ones. That missed our marks, but beat predicting no change between like cases. This stack's HSE06 barrier for holes from In₀.₅Ga₀.₅As into InP, as a mean over its interfaces, is 0.11 eV (33%) over the median of 3 laboratories' measurements. A 4×4 k-mesh moved r²SCAN's formation energies of seven defects by up to 0.03 eV (about 1%) in a stack on Si that is 12 Å wide, and a Si vacancy's by 0.18 eV (about 5%) in one of 11 Å. The search for forms had one round unless the method says two, and it can miss a lower one, above all in a glass. After one round, a harder search put some charge over 0.1 eV lower in r²SCAN in 18 of 70 random defects, by 0.55 eV on average (19% of those formation energies) and up to 1.3. After two, a third round did so in 8 of 50 others, by 0.47 eV on average (23% of those formation energies) and up to 1.0. A state with fewer than two unpaired electrons had our DFT code's light search for lower electronic states, and its standard one lowered none of 180 such states. In 139 defects, VASP's r²SCAN levels on the same structures differed by 0.02 eV on average (0.8% of the first layer's HSE06 gap).", "notes": ["In charge −1 it lies 0.8 Å into the In₀.₅Ga₀.₅As from interface 1, the (001) interface of In₀.₅Ga₀.₅As under InP.", "At a level outside the gap of In₀.₅Ga₀.₅As, one of the two charges would in time give its carrier to those bands. It stays at the defect here, since this thin cell's gap is wider or its own atoms hold it."], "conventions": "Edges, levels and orbitals count from each functional's own valence edge of In₀.₅Ga₀.₅As, where that layer comes nearest to the defect. A formation energy has the Fermi level there, and exchanges atoms with H₂ molecules. Atoms keep their numbers in the clean stack. The near atoms' places count from the defect's centre, with z across the layers. Each is at its periodic image nearest that, so a bond may cross the cell's edge. An IAO charge is an atom's charge in our DFT code's intrinsic atomic orbitals. A distortion includes any shift of whole layers against each other, which so small a cell can exaggerate.", "band_edges_eV": {"HSE06": {"In₀.₅Ga₀.₅As": {"valence": 0.0, "conduction": 0.51}, "InP": {"valence": -0.46, "conduction": 0.86}}, "HISS": {"In₀.₅Ga₀.₅As": {"valence": 0.0, "conduction": 0.83}, "InP": {"valence": -0.5, "conduction": 1.2}}, "TASK": {"In₀.₅Ga₀.₅As": {"valence": 0.0, "conduction": 0.82}, "InP": {"valence": -0.47, "conduction": 1.31}}, "r²SCAN": {"In₀.₅Ga₀.₅As": {"valence": 0.0, "conduction": 0.19}, "InP": {"valence": -0.42, "conduction": 0.58}}, "G₀W₀ from HSE06, in the bulk crystal, on HSE06's scale, with no like correction to the defect's levels": {"known_error": "G₀W₀'s edges aren't shown to be better than the hybrids'. It has no vertex terms or vibrations, its gap of Si is 1.41 eV, or 26% over the 1.12 measured at room temperature, and a start from r²SCAN made seven crystals' gaps 6 to 15% narrower.", "In₀.₅Ga₀.₅As": {"valence": -0.54, "conduction": 0.13}, "InP": {"valence": -1.03, "conduction": 0.44}}}, "lowest held charges as the Fermi level rises through the gap of In₀.₅Ga₀.₅As": {"HSE06": ["+1"], "HISS": ["+1"], "TASK": ["+1", "−1"], "r²SCAN": ["+1"]}, "charge_transition_levels": [{"charges": "+1/0", "eV": {"HSE06": 1.1, "HISS": 1.29, "TASK": 1.08, "r²SCAN": 0.82}, "against In₀.₅Ga₀.₅As": {"over the conduction edge": ["HSE06", "HISS", "TASK", "r²SCAN"]}, "in_HSE06": {"both_charges_can_be_the_lowest": false, "mass_weighted_distortion_angstrom_root_u": 3.3, "note": "The two charges differ in their bonds, so the distortion and any relaxation energy include that rebonding, which may have a barrier.", "from the edges of In₀.₅Ga₀.₅As, eV": {"over_valence": 1.1, "under_conduction": -0.59}, "from the edges of InP, eV": {"over_valence": 1.57, "under_conduction": -0.25}, "at the fixed atoms of charge 0": {"vertical_level_eV": 0.73, "relaxation_energy_eV": 0.38}, "eV in a cell of twice the area": 1.15}}, {"charges": "+1/−1", "eV": {"HSE06": 0.79, "HISS": 0.98, "TASK": 0.7, "r²SCAN": 0.56}, "against In₀.₅Ga₀.₅As": {"over the conduction edge": ["HSE06", "HISS", "r²SCAN"], "in the gap": ["TASK"]}, "in_HSE06": {"both_charges_can_be_the_lowest": true, "mass_weighted_distortion_angstrom_root_u": 12.4, "note": "The two charges differ in their bonds, so the distortion and any relaxation energy include that rebonding, which may have a barrier.", "from the edges of In₀.₅Ga₀.₅As, eV": {"over_valence": 0.79, "under_conduction": -0.27}, "from the edges of InP, eV": {"over_valence": 1.25, "under_conduction": 0.07}, "eV in a cell of twice the area": 0.78}}, {"charges": "0/−1", "eV": {"HSE06": 0.47, "HISS": 0.67, "TASK": 0.32, "r²SCAN": 0.29}, "against In₀.₅Ga₀.₅As": {"in the gap": ["HSE06", "HISS", "TASK"], "over the conduction edge": ["r²SCAN"]}, "in_HSE06": {"both_charges_can_be_the_lowest": false, "mass_weighted_distortion_angstrom_root_u": 12.5, "note": "The two charges differ in their bonds, so the distortion and any relaxation energy include that rebonding, which may have a barrier.", "from the edges of In₀.₅Ga₀.₅As, eV": {"over_valence": 0.47, "under_conduction": 0.04}, "from the edges of InP, eV": {"over_valence": 0.93, "under_conduction": 0.39}, "eV in a cell of twice the area": 0.4}}], "U = E(q+1) + E(q−1) − 2E(q), in eV, by q": {"0": {"HSE06": -0.63, "HISS": -0.62, "TASK": -0.76, "r²SCAN": -0.54}}, "charge_states": [{"charge": "+1", "formation_energy_eV": {"HSE06": 0.61, "HISS": 0.44, "r²SCAN": 0.8}, "in_HSE06": {"net_spin_moment_mu_B": 0, "atoms": [{"atom": "H193", "bonds_angstrom": {"As88": 1.531}, "iao_charge": -0.04}, {"atom": "As88", "bonds_angstrom": {"H193": 1.531, "Ga80": 2.483, "In73": 2.642, "In90": 2.643}, "bond_angles_degrees": [98.6, 103.4, 104.4, 111.3, 117.3, 118.7], "iao_charge": -0.01, "iao_charge_in_the_clean_stack": -0.17}, {"atom": "Ga95", "bonds_angstrom": {"As103": 2.404, "As100": 2.422, "As83": 2.425}, "bond_angles_degrees": [115.9, 119.2, 120.2], "iao_charge": 0.21, "iao_charge_in_the_clean_stack": 0.11}], "new_bonds_angstrom": {"As88–H193": 1.53}, "broken_bonds_angstrom": {"As88–Ga95": 3.53}, "largest_move_of_a_host_atom_angstrom": {"within 5 Å": 0.6, "beyond": 0.11}, "included_correction_for_periodic_images_eV": 0.03, "near_atoms_angstrom": {"H193": [-0.13, -0.12, -0.05], "As88": [0.87, -0.93, -0.88], "Ga95": [-1.02, 1.22, 1.18], "Ga80": [-0.74, -2.24, -2.24], "As83": [-2.11, 2.39, -0.63], "As100": [-2.18, -0.55, 2.37], "In73": [2.31, 0.9, -2.14], "In90": [2.31, -2.19, 0.94], "As103": [0.74, 2.31, 2.4], "As84": [-2.07, -3.56, -0.62], "As68": [-2.08, -0.64, -3.56], "In75": [-3.68, 0.8, -2.06], "As71": [0.64, 2.31, -3.56], "In92": [-3.68, -2.11, 0.86], "As104": [0.68, -3.68, 2.33], "Ga79": [-0.69, 3.82, -2.12], "As98": [3.77, -0.52, 2.33]}}, "change of HSE06's formation energy in a cell of twice the area, eV": 0.03, "higher_forms_without_the_electronic_search": {"HSE06": [{"eV_higher": 0.04, "net_spin_moment_mu_B": 0, "new_bonds_angstrom": {"As88–H193": 1.53, "In90–H193": 2.1}, "broken_bonds_angstrom": {"As88–In90": 3.54}}], "r²SCAN": [{"eV_higher": 0.04, "net_spin_moment_mu_B": 0, "new_bonds_angstrom": {"As88–H193": 1.53, "In90–H193": 2.08}, "broken_bonds_angstrom": {"As88–In90": 3.52}}, {"eV_higher": 0.07, "net_spin_moment_mu_B": 0, "new_bonds_angstrom": {"As104–H193": 1.53, "In112–H193": 2.11}, "broken_bonds_angstrom": {"As104–In112": 3.51}}, {"eV_higher": 0.14, "net_spin_moment_mu_B": 0, "new_bonds_angstrom": {"Ga95–H193": 1.94, "As100–H193": 1.54}, "broken_bonds_angstrom": {"Ga95–As100": 3.47}}]}}, {"charge": "0", "formation_energy_eV": {"HSE06": 1.71, "HISS": 1.73, "r²SCAN": 1.62}, "in_HSE06": {"net_spin_moment_mu_B": 1, "atoms": [{"atom": "H193", "bonds_angstrom": {"As88": 1.701, "Ga95": 1.72}, "bond_angles_degrees": [175.9], "iao_charge": -0.06}, {"atom": "As88", "bonds_angstrom": {"H193": 1.701, "Ga80": 2.441, "In90": 2.598, "In73": 2.604}, "bond_angles_degrees": [97.2, 99.6, 101.7, 112.7, 118.7, 120.5], "iao_charge": -0.1, "iao_charge_in_the_clean_stack": -0.17}, {"atom": "Ga95", "bonds_angstrom": {"H193": 1.72, "As103": 2.445, "As83": 2.461, "As100": 2.462}, "bond_angles_degrees": [101.8, 102.0, 109.1, 111.0, 114.7, 116.6], "iao_charge": 0.09, "iao_charge_in_the_clean_stack": 0.11}], "new_bonds_angstrom": {"As88–H193": 1.7, "Ga95–H193": 1.72}, "broken_bonds_angstrom": {"As88–Ga95": 3.42}, "largest_move_of_a_host_atom_angstrom": {"within 5 Å": 0.6, "beyond": 0.14}, "hirshfeld_spins": {"As88": 0.3, "Ga95": 0.19, "H193": 0.05}, "hyperfine_couplings_MHz": [{"atom": "Ga95", "isotope": "Ga-69", "isotropic": 1317.1, "principal_values": [1257.8, 1258.8, 1434.6]}, {"atom": "As88", "isotope": "As-75", "isotropic": 394.3, "principal_values": [284.2, 286.3, 612.2]}, {"atom": "As83", "isotope": "As-75", "isotropic": 129.6, "principal_values": [118.4, 121.6, 148.9]}, {"atom": "As100", "isotope": "As-75", "isotropic": 81.0, "principal_values": [70.1, 72.6, 100.4]}], "localised_orbitals": [{"eV": 0.78, "spin": "up", "filling": 1.0, "share_on_the_near_atoms": 0.69, "largest_shares": {"As88": 0.24, "H193": 0.15, "Ga95": 0.12, "As83": 0.05}}], "included_correction_for_periodic_images_eV": 0.0, "near_atoms_angstrom": {"H193": [0.0, 0.0, 0.0], "As88": [0.97, -1.02, -0.95], "Ga95": [-0.88, 1.06, 1.03], "Ga80": [-0.71, -2.24, -2.24], "As83": [-2.13, 2.42, -0.6], "In73": [2.33, 0.85, -2.15], "As100": [-2.19, -0.51, 2.39], "In90": [2.32, -2.21, 0.92], "As103": [0.69, 2.32, 2.41], "As84": [-2.07, -3.55, -0.62], "As68": [-2.07, -0.64, -3.55], "In75": [-3.66, 0.83, -2.04], "As71": [0.65, 2.29, -3.54], "In92": [-3.66, -2.09, 0.89], "As104": [0.68, -3.67, 2.33], "Ga79": [-0.72, 3.81, -2.1], "As98": [3.75, -0.52, 2.32]}}, "change of HSE06's formation energy in a cell of twice the area, eV": 0.08, "higher_forms_without_the_electronic_search": {"r²SCAN": [{"eV_higher": 0.3, "net_spin_moment_mu_B": 1, "new_bonds_angstrom": {"As100–H193": 1.62, "In112–H193": 1.92}, "broken_bonds_angstrom": {"As100–In112": 3.53}}, {"eV_higher": 0.43, "net_spin_moment_mu_B": 1, "new_bonds_angstrom": {"In92–H193": 2.02}}]}}, {"charge": "−1", "formation_energy_eV": {"HSE06": 2.18, "HISS": 2.4, "r²SCAN": 1.91}, "in_HSE06": {"net_spin_moment_mu_B": 0, "atoms": [{"atom": "H193", "bonds_angstrom": {"Ga96": 1.641}, "iao_charge": -0.19}, {"atom": "As87", "bonds_angstrom": {"Ga79": 2.441, "In89": 2.594, "In74": 2.598}, "bond_angles_degrees": [98.6, 103.5, 104.6], "iao_charge": -0.25, "iao_charge_in_the_clean_stack": -0.17}, {"atom": "Ga96", "bonds_angstrom": {"H193": 1.641, "As104": 2.443, "As99": 2.455, "As84": 2.468}, "bond_angles_degrees": [91.2, 91.3, 92.6, 116.8, 120.1, 122.9], "iao_charge": 0.1, "iao_charge_in_the_clean_stack": 0.11}], "new_bonds_angstrom": {"Ga96–H193": 1.64}, "broken_bonds_angstrom": {"As87–Ga96": 3.19}, "largest_move_of_a_host_atom_angstrom": {"within 5 Å": 0.93, "beyond": 0.15}, "included_correction_for_periodic_images_eV": 0.03, "near_atoms_angstrom": {"As88": [0.64, -0.66, -0.62], "Ga95": [-0.73, 0.86, 0.83], "Ga80": [-0.7, -2.1, -2.14], "In73": [2.25, 0.84, -2.05], "As100": [-2.12, -0.53, 2.31], "As83": [-2.05, 2.35, -0.65], "In90": [2.27, -2.1, 0.85], "As103": [0.73, 2.23, 2.29], "As84": [-2.12, -3.49, -0.7], "As68": [-2.08, -0.61, -3.57], "In75": [-3.67, 0.83, -2.04], "As71": [0.66, 2.29, -3.57], "In92": [-3.68, -2.09, 0.88], "Ga79": [-0.61, 3.83, -2.08], "As104": [0.81, -3.62, 2.38], "As98": [3.78, -0.53, 2.31], "In89": [2.16, 3.86, 0.79], "H193": [-2.19, -3.57, 2.3], "Ga96": [-1.22, -4.51, 1.36], "As87": [0.48, 5.34, -0.5], "In74": [2.16, -5.17, -1.99], "As99": [-2.16, 5.27, 2.36]}}, "change of HSE06's formation energy in a cell of twice the area, eV": 0.01, "higher_forms_without_the_electronic_search": {"HSE06": [{"eV_higher": 0.16, "net_spin_moment_mu_B": 0, "new_bonds_angstrom": {"In92–H193": 2.06, "In112–H193": 2.06}}], "r²SCAN": [{"eV_higher": 0.14, "net_spin_moment_mu_B": 0, "new_bonds_angstrom": {"In92–H193": 2.04, "In112–H193": 2.05}}, {"eV_higher": 0.74, "net_spin_moment_mu_B": 0, "new_bonds_angstrom": {"Ga95–H193": 1.54}, "broken_bonds_angstrom": {"As88–Ga95": 4.05}}]}}], "agreement_of_the_functionals": {"formation_energies_of_one_sign": "3 of 3"}, "run_times": ["r²SCAN relaxation in our DFT code, 13 runs (192 to 193 atoms): 85 to 519 s each on 16 vCPUs (AMD EPYC, Intel Xeon, Intel Xeon 6975P-C, Intel Xeon Platinum 8259CL).", "search of the defect's forms with the learned potential PET-MAD, 2 runs (193 atoms): 170 to 249 s each on 16 vCPUs (AMD EPYC, Intel Xeon).", "r²SCAN single point with a search for lower states in our DFT code, 4 runs (192 to 193 atoms): 127 to 388 s each on 32 vCPUs (AMD EPYC, AMD EPYC 9755, Intel Xeon).", "r²SCAN rough single points on the proposed forms in our DFT code, 8 runs (193 atoms): 157 to 609 s each on 16 vCPUs (AMD EPYC, Intel Xeon, Intel Xeon 6975P-C).", "r²SCAN relaxation in our DFT code, 6 runs (193 atoms): 193 to 947 s each on 32 vCPUs (AMD EPYC, AMD EPYC 9755, Intel Xeon).", "relaxations with a learned potential, and not DFT, 6 runs (193 atoms): 4 to 7 s each on one shared H100.", "HSE06 relaxation in our DFT code, 6 runs (192 to 193 atoms): 245 to 601 s each on 32 vCPUs (AMD EPYC).", "HSE06 single point with a search for lower states in our DFT code (192 atoms): 58 s on one H200.", "HSE06 single point with a search for lower states in our DFT code, 4 runs (193 atoms): 62 to 87 s each on one H100.", "HISS single point with a search for lower states in our DFT code, 4 runs (192 to 193 atoms): 77 to 135 s each on one H100.", "TASK single point with a search for lower states in our DFT code, 3 runs (193 atoms): 17 to 22 s each on one H100.", "TASK single point with a search for lower states in our DFT code (192 atoms): 143 s on 32 vCPUs (AMD EPYC).", "HSE06 relaxation in our DFT code, 4 runs (384 to 385 atoms): 62 to 130 s each on one H100."]}